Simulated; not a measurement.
{"formula": "Hf3Zn3C", "space_group": "Fd-3m", "property": "electric field gradients and quadrupole couplings", "method": {"name": "r²SCAN", "program": "dft", "known_error": "In our tests on 74 crystals, 83 quadrupole couplings of various elements lay typically 10% from the measured ones, and within 25% four times in five, though small ones can be far off."}, "notes": ["The gradients are for atoms at rest. Vzz is the tensor's principal value of largest size. A coupling is the size of eQVzz/h, for the isotope's tabulated quadrupole moment Q (Stone, IAEA, INDC(NDS)-0833, 2021). A site's number counts its element's sites in the structure's order.", "Spin–orbit coupling is left out, which can move the gradients at and beside Hf. In our tests it moved some heavy elements' by next to nothing, and Bi's in Bi₂Se₃ by over half."], "caution": "Some of these results are doubtful; see the notes after them.", "values": {"sites": {"Hf": {"Vzz_1e21_V_per_m2": -31.2, "asymmetry": 0.18, "isotope": "177Hf", "quadrupole_coupling_size_MHz": 2541, "highest_NQR_line_MHz": 543}, "Zn1": {"Vzz_1e21_V_per_m2": 1.82, "asymmetry": 0.0, "Vzz_axis": "along ⟨111⟩", "isotope": "67Zn", "quadrupole_coupling_size_MHz": 5.36, "highest_NQR_line_MHz": 1.61}, "Zn2": {"Vzz_1e21_V_per_m2": -0.42, "asymmetry": 0.0, "Vzz_axis": "along ⟨111⟩", "isotope": "67Zn", "quadrupole_coupling_size_MHz": 1.25, "highest_NQR_line_MHz": 0.374}, "C": {"Vzz_1e21_V_per_m2": -0.41, "asymmetry": 0.0}}}, "structure": {"origin_choice": 2, "cell": {"a": 12.036}, "sites": [["Hf", "48f", 0.4354, 0.125, 0.125], ["Zn", "16c", 0, 0, 0], ["Zn", "32e", 0.206, 0.206, 0.206], ["C", "16d", 0.5, 0.5, 0.5]], "relaxed_in": "r²SCAN", "starting_structure": "a calculated one from the Materials Project"}, "ground_state": {"method": "r²SCAN", "program": "dft", "energy_above_hull_meV_per_atom": 0, "magnetic_order": "none"}, "notes_on_the_results": {"notes": ["At Zn2, a coarser mesh of k-points changes the gradient by 9%.", "At Hf and C, a coarser mesh of k-points may change the gradient by up to a quarter, or by 0.04 × 10²¹ V/m² where it is small."]}, "run_times": {"this_property": ["r²SCAN single point with electric field gradients (28 atoms, 6×6×6 k-mesh): 17 s on 16 vCPUs (AMD EPYC).", "r²SCAN single point with electric field gradients (28 atoms, 5×5×5 k-mesh): 35 s on 4 vCPUs (AMD EPYC).", "Together these used 6.9 vCPU-minutes."]}}